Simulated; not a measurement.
{"formula": "SrAu4Bi", "space_group": "F-43m", "property": "optical response and colour of a metal", "method": {"name": "r²SCAN", "program": "dft", "known_error": "In our tests on 21 metals, its reflectance near 633 nm missed the measured one by 4 percentage points in the median, but by 19 to 28 in copper, TiN and AuAl₂, and in an earlier test by 38 in VN."}, "notes": ["The spectrum is that of independent particles, without local fields or spin–orbit coupling. The free electrons' damping isn't calculated, but taken as 0.1 eV. The transitions between bands are smeared by 0.1 eV, and their lifetimes, which would smooth peaks and dips, are left out.", "A reflectance is a flat surface's at normal incidence, and the colour is that of its mirror reflection in daylight. They and ε are means over polarisations. The film is free-standing and has that mean ε, and the sunlight is AM1.5G. The sphere is far smaller than the wavelength, and a value for a range is a mean over photon energy. The dip is the lowest clear local minimum from 390 to 750 nm, and its place is only rough.", "r²SCAN puts the filled d bands of Au too high, so any transitions from them begin too low, in a true metal by some tenths of an eV.", "The lowest plasmon is taken as the first energy at which ε₁ rises through zero with an ε₂ under 2, or under 5 if that zero is sharp. The strongest peak of energy loss can lie far higher. Over 8 eV ε₁ often grazes zero, so the plasmon can be many eV wide, and another zero could have counted. Its energy hasn't been tested against measurement."], "values": {"unscreened_plasma_energy_of_free_electrons_eV": 3.8, "lowest_plasmon_eV": 9.54, "interband_onset_eV": 0.31, "reflectance_percent": {"450 nm": 57, "550 nm": 57, "633 nm": 52, "650 nm": 54}, "permittivity_at_633_nm": {"ε1": 2.6, "ε2": 20}, "dip_in_reflectance": {"wavelength_nm": 620, "reflectance_percent": 51}, "interband_ε2": {"0.5 eV": 32, "0.75 eV": 14, "1 eV": 14, "1.25 eV": 18, "1.5 eV": 32, "2 eV": 20, "3 eV": 14, "5 eV": 7.1}, "colour_CIELAB": {"L*": 79, "a*": -4, "b*": -1, "C*": 4}, "sunlight_absorbed_by_an_opaque_piece_percent": 45, "daylight_through_a_10_nm_film_percent": 18, "absorption_of_a_small_sphere_in_water_um2_per_um3": {"400 to 700 nm": 14, "700 to 1350 nm": 3.5}, "mean_interband_ε2_from_800_to_2500_nm": 21}, "structure": {"cell": {"a": 8.089}, "sites": [["Sr", "4a", 0, 0, 0], ["Au", "16e", 0.6253, 0.6253, 0.6253], ["Bi", "4c", 0.25, 0.25, 0.25]], "relaxed_in": "r²SCAN", "starting_structure": "a calculated one, made by putting other elements into a structure from the Materials Project or the Crystallography Open Database and relaxing it with the learned potential PET-OMat"}, "ground_state": {"method": "r²SCAN", "program": "dft", "energy_above_hull_meV_per_atom": 28, "magnetic_order": "none"}, "notes_on_the_results": {"notes": ["The mean ε₁ first rises through zero at 0.81 eV, but with an ε₂ of 14 that is too damped to count as a plasmon. The lowest zero that is sharp, or has little loss, is the plasmon at 9.54 eV.", "Up to 8 eV, the mean ε₂ of the transitions between bands has local peaks of 38 at 0.6 eV, 39 at 1.6 eV and 13 at 4.1 eV. It first reaches 1 at 0.31 eV. A clear window, in which it stays under 1 just above the plasmon, is looked for only where the plasmon lies under 5 eV.", "Between 0.5 and 5 eV, a small sphere of it in water absorbs with its most prominent peak at 3.76 eV, where its cross-section for each volume is 40 μm² per μm³ and ε is −0.99 + 9.5i. By 5 eV that cross-section has risen further, to 74. The sphere's plasmon needs ε₁ near −3.5 and a small ε₂.", "The remaining notes are on the crystal's structure and ground state.", "Spin–orbit coupling takes the ground state's density of states at the Fermi level from 0.35 to 0.48 per eV per atom."]}, "run_times": {"this_property": ["r²SCAN single point with independent-particle optics (6 atoms, 432 k-points, 43 empty bands, k·p interpolation between the k-points): 2.8 min on 4 vCPUs (AMD EPYC)."]}}